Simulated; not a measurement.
{"formula": "PrAlO3", "space_group": "R-3c", "property": "large polarons", "method": {"name": "r²SCAN, by Fröhlich's model and Feynman's solution of it, from the band masses, the Born charges and the vibrations at Γ", "program": "our DFT code", "known_error": "In our tests on six simple semiconductors and halides, the electrons' coupling lay within 20% of the value that follows from measurements in five (listed by Devreese, arXiv:cond-mat/0004497) and was half of it in CuCl (whose measured phonon we took from memory), and holes, edges of d or f bands and compounds of Pb, Bi or Po weren't tested; none of those tests used our PAW files with 4f in the core."}, "notes": ["With 4f held in the core, the band edges are those of the other electrons, and the real crystal may have a 4f level between them.", "Masses are in electron masses, at the polar phonons' energy from each band edge, and α is the Fröhlich coupling. The model leaves out short-range forces, which can trap a carrier whatever its α.", "Here k is in the reciprocal vectors of the cell that is given.", "The remaining notes are on the crystal's structure and ground state.", "Pr is calculated as trivalent, with its 4f electrons held in the core, so their moment and levels are left out. Its PAW file is pslibrary's, regenerated with an added f projector that was set by agreement with VASP.", "Pr's filled 4f level can really lie above the anions' bands, and narrow the gap greatly.", "The gap in r²SCAN is usually too narrow, unless a real 4f level lies inside it."], "values": {"electron_frohlich_coupling": 2.26, "electron_polaron_binding_meV": 165, "electron_polaron_mass_m_e": 1.1, "hole_frohlich_coupling": null, "hole_polaron_binding_meV": null, "hole_polaron_mass_m_e": null, "mean_longitudinal_polar_phonon_meV": 71}, "structure": {"cell": {"a": 5.353, "c": 12.995}, "sites": [["Pr", "6a", 0, 0, 0.25], ["Al", "6b", 0, 0, 0], ["O", "18e", 0.4585, 0, 0.25]], "relaxed_in": "r²SCAN", "starting_structure": "a calculated one from the Materials Project"}, "ground_state": {"method": "r²SCAN", "program": "our DFT code", "energy_above_hull_meV_per_atom": 0, "magnetic_order_without_4f_moments": "none"}, "notes_on_the_results": {"notes": ["ε∞ is 4.30 and ε₀ is 23.6, and 1/ε∞ − 1/ε₀, as a mean over directions, is 0.190. The longitudinal polar modes that screen most lie between 34 and 92 meV.", "Electrons, at Γ: the conductivity mass is 0.72, and α uses ⟨√m⟩² = 0.71, over 2 bands. Summed over the polar modes, α is 2.26, and with a mean phonon of 71 meV the length √(ħ/2mω) is 8.7 Å. The polaron is bound by 165 meV, and its mass is 1.1. The bands' mixing, which is left out, would make the polaron heavier.", "Holes, at the zone-boundary point k = (0, 0.5, 1): the conductivity mass is 1.9, and α uses ⟨√m⟩² = 2.3. Summed over the polar modes, α is 4.11, and with a mean phonon of 71 meV the length √(ħ/2mω) is 4.8 Å. The polaron is bound by 308 meV, and its mass is 8.3. With the band's anisotropy, the coupling is taken to add to the polaron's mass as α = 5.18 would in a round band. By direction and band, the masses run from about 1.2 to 11 or more, so one mass stands for them only roughly. So heavy a carrier, with so short a length, may really be a small polaron, which this model doesn't describe. None of these numbers for the holes counts as a value, since in r²SCAN another valley at Γ, or a flat stretch of the band, lies within 0.05 eV of their edge, and the model leaves that out."]}, "run_times": {"this_property": ["Our DFT code, r²SCAN DFPT Γ-point phonons, permittivity and Born charges with their ground state (10 atoms, 108 k-points, 144-point k-mesh for the field's response in a reduced basis, 768-point k-mesh for the sum of the electric susceptibility): 1.8 min on 16 vCPUs (AMD EPYC).", "Our DFT code, r²SCAN single point with band energies, 4 runs (10 atoms, 108 k-points): from 4 s (bands at 3 k-points) to 7 s (bands at 105 k-points) on 4 vCPUs (AMD EPYC), summing to 23 s.", "Together these used 30 vCPU-minutes."]}}